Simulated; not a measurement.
{"film": "amorphous In–Ga–Zn oxide (In:Ga:Zn = 1:4:1)", "defect": "one added H", "series": "Added H atoms in amorphous In–Ga–Zn oxide (In:Ga:Zn = 1:4:1), from site to site", "method": "Plane-wave PAW DFT in our DFT code, at the one k-point (¼, ¼, ¼) and at the film's own fixed lattice. r²SCAN found the structures, with the middle of a smooth cutoff at 330 eV in the searches and then at 540 eV. HSE06, DD-PBE0 and HISS are single points at those structures, at 510 eV. DD-PBE0 has 1/ε∞ = 0.294 of exact exchange, by the film's calculated ε∞, and HISS is a double range-separated hybrid. An even number of electrons was relaxed without spin, and then tested for a lower magnetic state in r²SCAN, but in the hybrids only at saddles with a narrow gap. \"HSE06, relaxed\" is no single point, but has each structure converged again in HSE06. At each charge DFT relaxed starting structures about the site, and for a full shell that stayed there a learned potential proposed more. The lowest form at the site was taken, which needn't be the lowest in the cell. Where hops were searched, it then settled, step by step, into any lower minimum that it reaches with its electrons kept, either over less than 0.2 eV or, if that minimum is no hop away, by a way no higher than its lowest hop. Values are for the settled form unless they say otherwise. H was searched throughout one sphere, of radius 3.5 Å about an O, so its forms lie at different places. At +1 it's a hydroxyl. At −1 it was searched as H⁻ on metal, and separately as a hydroxyl beside two electrons that metals trap within 4.2 Å of the H, and a level takes the lower of those in each method unless it says otherwise. That second search mostly began by drawing two metals together as the O between them made way. It had no learned potential, hops or settling, so how fast its form arises is unknown, and charge 0 wasn't started from it. A formation energy has the Fermi level at the conduction edge, counts O from ½O₂ and H from ½H₂ at rest, and has Kumagai and Oba's correction for a charge's images. A level (q/q′) is the Fermi level at which those charges tie. Levels are counted from the same method's conduction edge in the perfect cell, with its atoms at rest, so a negative one is in the gap and a positive one in the band. That edge is at Γ, from a 2×2×2 mesh. Electrons that spread over more than a quarter of the atoms are the band's, and give no value. Atoms' shares and charges, lengths and harmonic wavenumbers are r²SCAN's. A free energy adds the ideal gas and three modes for each atom that comes or goes, and no other change in the film's vibrations or edges. To see whether the glass itself had relaxed, each full shell's form was undone, with any missing O put back in the best of up to 25 holes. A form one hop away wasn't, and may include such a gain. It's the end of one of the lowest few hops, and others may end lower. In, Ga and Zn count as bonded to O within 2.65, 2.35 and 2.5 Å, and to H within 2.45, 2.2 and 2.25. A bond to O is broken or made if it passes that by 0.15 Å on both sides. Coordinates are in Å from the O, the vacant site, the H or the middle of two H.", "film's_making": "The film is modelled by 8 cubic, periodic and stoichiometric cells of 174 atoms, with no surface and no hydrogen of their own. A learned potential cooled each from a melt, at 10 K/ps from 1,900 to 700 K, at no pressure. r²SCAN relaxed the cells to zero pressure, though a cube keeps a shear stress of about 1 GPa, and aged them: it put a vacancy (neutral, and +2) or a proton at each O, or a hydride beside each metal atom, relaxed, undid that and relaxed again, and kept any form that was over 0.04 eV lower with no O–O or metal–metal bond. A wider search can still find lower ones. A sputtered or ALD film isn't made so, and its structure may differ.", "known_errors": "At 34 sites r²SCAN's search was repeated with twice the effort and another seed. Of their 60 forms, 49 kept their energy within 0.05 eV. Seven came out lower, by up to 0.4 eV (about 30% of r²SCAN's gap), and four higher, by up to 0.75. Forms in five compositions were relaxed again in cells eight times as large, in r²SCAN at the lower cutoff and with no new search. Some bare vacancies then gave their electrons to the band, and fell by 0.4 to 1.5 eV (30% of r²SCAN's gap or more), so the small cell can hold forms that a film wouldn't. They were all three neutral ones whose filled level lay within 0.3 eV of the conduction edge, three of 13 from there to 0.7, and seven of nine at +1 within 0.6, but none of 13 deeper forms. With electrons kept at the defect, 39 levels moved by 0.05 eV (root mean square; 4% of that gap), and 81 formation energies by 0.06, but 20 others, in which more than five atoms move over 0.5 Å, by 0.18 (15%). At the same structures, 16 r²SCAN levels differed in VASP by 0.04 eV, and 40 formation energies by 0.07 (root mean squares; 3 and 5% of the gap). From each method's conduction edge, 29 levels lay on average 0.57 eV higher in r²SCAN than in the RPA with G₀W₀'s edge, and 0.40 higher in HSE06 (19 and 14% of G₀W₀'s gap). DD-PBE0's and HISS's differed from the RPA's by 2 and 5% of it (root mean squares), though their gaps are 17% wider. Those tests were made before the hydroxyl was searched at −1. With about twice the starts its energy stayed within 0.05 eV at 17 of 24 sites, fell at six, by up to 0.3 eV (about 25% of r²SCAN's gap), and rose at one, by 0.4. A site then also starts from the whole cell's other minima, which lowered about one in eight, by a median of 0.3 eV and up to 1.2. Others may be missed by as much. In cells eight times as large, 20 forms with two electrons trapped beside one H were relaxed again too. Five of the nine whose filled level lay over r²SCAN's conduction edge or within 0.3 eV of it gave them to the band, but none of 11 deeper ones. With their electrons kept, their levels moved by 0.05 eV (root mean square; 3% of r²SCAN's gap). With the hydroxyl, 13 r²SCAN levels differed in VASP by 0.02 eV (2% of the gap), and 11 lay on average 0.57 eV over the RPA's, HSE06's 0.36 over, DD-PBE0's 0.04 under and HISS's 0.06 over (19, 12, 1 and 2% of G₀W₀'s gap). The correction for images puts its whole charge at the H, which by a model of two point charges lowers its level by about 0.02 eV.", "lab_check": "We found no measured thermodynamic level or formation energy of this defect in an amorphous film, so those and their trends with composition are unchecked. r²SCAN and HSE06 make H a shallow donor in crystalline ZnO, In₂O₃ and β-Ga₂O₃, as H or muonium is observed to be, while DD-PBE0 and HISS put its (+1/−1) level 0.3 eV under β-Ga₂O₃'s conduction edge. In dense amorphous InGaZnO₄ each method makes the lowest H⁺ stabler than the lowest H⁻ up to the conduction edge, in all eight cells, and in HSE06 no neutral atom was stable at any of 58 sites, as measured carriers and muons imply. A hydroxyl beside two trapped electrons, which was searched after that check, is stabler than the cell's lowest H⁺ at the edge in one of them in DD-PBE0 and HISS, and in none in r²SCAN or HSE06. With no bar set, H⁻'s filled level there (at the 50 or so sites where it stood out from the valence band) was on average 27% shallower in HSE06 than a measured state that grows with H but may be OH's, and 3 to 6% deeper in HISS and DD-PBE0. Five of hydrogen's harmonic wavenumbers in crystalline ZnO and In₂O₃ were 5.3% from measured ones in r²SCAN (root mean square, with the stretches' anharmonicity taken out), which just misses our bar of 5%. HSE06's gap of amorphous InGaZnO₄ is 21% under measured ones, and DD-PBE0's and HISS's are 8 to 9% over.", "cell": {"atoms": "In12 Ga48 Zn12 O102", "side_Å": 13.08, "film's_density_g/cm³": 5.53}, "site": "cell 6, site 126, an O that was chosen at random, apart from its cell's others", "cell's_gap_eV": {"r²SCAN": 1.68, "HSE06": 2.82, "DD-PBE0": 3.96, "HISS": 3.75, "HSE06, relaxed": 2.9}, "calculated_static_permittivity_in_the_correction": 11.9, "charges": [{"charge": "+1", "starting_structures": "56, of which 11 went to another place or bonding", "hydrogen_is": "a hydroxyl", "hydrogen": [{"nearest_O_Å": 0.995, "next_O_Å": 1.69, "between_those_O_Å": 2.66, "nearest_O's_metals": "Ga at 1.87 Å (4 O), Ga at 2.15 Å (5 O), In at 2.34 Å (6 O)", "Bader_charge_e": 0.62}], "from_the_chosen_site_Å": 2.73, "film's_change": {"furthest_move": "Ga by 0.29 Å"}, "atoms_within_3.5_Å_xyz": "H 0.00 0.00 0.00; O 0.27 -0.49 -0.83; O -0.16 0.58 1.58; Ga 1.37 -1.78 -0.03; Zn -2.07 0.37 1.17; O -2.38 -0.87 -0.40; Ga -1.34 -1.53 -1.81; O 0.87 2.31 -1.20; In 0.02 2.66 0.74; In 0.54 0.94 -2.65; O 0.21 -2.82 0.87; O -2.07 2.24 0.41; O 2.61 -1.20 1.21; Ga 0.42 0.11 3.25; O -0.25 -0.99 -3.29", "H's_wavenumbers_cm⁻¹": [3135, 1140, 960], "formation_energy_eV": {"r²SCAN": -0.2, "HSE06": 0.0, "DD-PBE0": 0.45, "HISS": 0.27, "HSE06, relaxed": 0.04}, "of_which_the_images'_correction_in_r²SCAN_eV": 0.13, "to_add_for_a_free_energy_eV": {"for its H, against 0.05 bar of H₂": {"100 °C": 0.44}}}, {"charge": "0", "searched_without": "any start from the hydroxyl beside trapped electrons, which with one electron may be a form too, and the lowest", "starting_structures": "2, of which 2 gave electrons to the conduction band", "no_form": "r²SCAN found none here, and the hybrids weren't tried."}, {"charge": "−1", "searched_as": "H⁻ on metal", "starting_structures": "45, of which 15 went to another place or bonding and 4 gave electrons to the conduction band", "hydrogen_is": "H on metal", "hydrogen": [{"nearest_O_Å": 2.661, "its_metals": "In at 1.83 Å (4 O)", "Bader_charge_e": -0.45}], "from_the_chosen_site_Å": 3.46, "film's_change": {"furthest_move": "Ga by 1.08 Å", "move_over_0.5_Å": "1 Ga, 4 O and 1 Zn", "bonds_broken": "2 Ga–O and 1 Zn–O", "bonds_made": "1 In–O, 2 Ga–O and 1 Zn–O"}, "atoms_within_3.5_Å_xyz": "H 0.00 0.00 0.00; In 1.29 -0.30 -1.25; O -0.33 0.04 -2.64; O 2.60 0.68 0.13; O 0.05 0.32 2.69; O 1.20 -2.35 -0.90; In 2.11 0.16 2.12; O 0.64 2.70 -1.22; O -1.78 2.38 -0.72; O -0.95 -2.53 1.47; Ga -0.84 1.88 -2.31; Ga -0.24 -1.51 2.82; Ga 0.71 -3.07 0.72; O 1.53 -1.95 2.11; O -2.93 -0.31 1.43; Ga -0.44 3.24 0.37; O 1.12 2.86 1.35; Ga 2.33 2.51 -0.09", "H's_wavenumbers_cm⁻¹": [1466, 691, 584], "highest_filled_Kohn–Sham_level_with_over_8%_on_H,_where_near_or_over_the_valence_edge_eV": {"r²SCAN": -1.23, "HSE06": -2.08, "DD-PBE0": -3.16, "HISS": -2.83, "HSE06, relaxed": -2.09}, "formation_energy_eV": {"r²SCAN": 1.69, "HSE06": 1.63, "DD-PBE0": 1.19, "HISS": 1.53, "HSE06, relaxed": 1.59}, "of_which_the_images'_correction_in_r²SCAN_eV": 0.09, "a_lower_form_one_hop_away": {"hop": "H moves among the metals", "barrier_in_r²SCAN_eV": 0.33, "formation_energy_eV": {"r²SCAN": 0.22, "HSE06": 0.04, "DD-PBE0": -0.46, "HISS": -0.36, "HSE06, relaxed": 0.01}, "notes": ["This site's list of hops leaves it out, as its search keeps only one for each place and each highest saddle.", "As an exception, this one was undone too, in r²SCAN at the lower cutoff, which showed no gain of the film's own of over 0.05 eV."]}}, {"charge": "−1", "searched_as": "a hydroxyl beside two trapped electrons", "starting_structures": "84, of which 22 gave electrons to the conduction band, 19 went to another place or bonding and 2 trapped their charge elsewhere in the film", "hydrogen_is": "a hydroxyl", "hydrogen": [{"nearest_O_Å": 0.974, "next_O_Å": 2.6, "between_those_O_Å": 2.91, "nearest_O's_metals": "Ga at 2.08 Å (5 O), Ga at 2.12 Å (5 O), In at 2.28 Å (3 O)", "Bader_charge_e": 0.58}], "trapped_electrons": {"of_the_highest_filled_level": "In with 3 O has 32% (and gains 0.93 e)"}, "from_the_chosen_site_Å": 3.14, "film's_change": {"furthest_move": "O by 1.36 Å", "move_over_0.5_Å": "3 O, 1 Ga and 1 In", "bonds_broken": "2 In–O and 2 Ga–O", "bonds_made": "1 In–O and 2 Ga–O"}, "atoms_within_3.5_Å_xyz": "H 0.00 0.00 0.00; O -0.50 0.73 -0.40; Ga 0.36 0.66 -2.30; Ga 0.64 2.34 0.37; In -2.51 0.00 0.38; O 0.93 -1.10 -2.16; O 1.06 -0.61 2.38; O 1.54 1.83 -1.29; O -0.35 2.06 1.92; O 2.26 1.94 1.21; Ga 0.52 0.97 3.14; O 3.35 -0.41 -0.09; Ga 0.00 -2.14 2.71; O -1.46 1.03 -2.98; O 0.05 -3.27 1.24", "H's_wavenumbers_cm⁻¹": [3628, 908, 732], "trapped_electrons'_Kohn–Sham_level_eV": {"r²SCAN": -0.4, "HSE06": -0.96, "DD-PBE0": -1.92, "HISS": -1.41}, "formation_energy_eV": {"r²SCAN": 0.67, "HSE06": 0.49, "DD-PBE0": 0.06, "HISS": 0.3}, "of_which_the_images'_correction_in_r²SCAN_eV": 0.09, "to_add_for_a_free_energy_eV": {"for its H, against 0.05 bar of H₂": {"100 °C": 0.44}}, "relaxed_at_+1,_in_r²SCAN_at_the_lower_cutoff": {"over_the_form_given_at_+1_eV": 0.3, "film's_furthest_atom_from_its_first_place_Å": 1.22}}], "level_(+1/−1)_from_the_conduction_edge_eV": {"r²SCAN": 0.44, "HSE06": 0.24, "DD-PBE0": -0.19, "HISS": 0.02}, "that_level_with_each_form_at_−1_eV": {"searched as H⁻ on metal": {"r²SCAN": 0.95, "HSE06": 0.82, "DD-PBE0": 0.37, "HISS": 0.63, "HSE06, relaxed": 0.78}, "searched as a hydroxyl beside two trapped electrons": {"r²SCAN": 0.44, "HSE06": 0.24, "DD-PBE0": -0.19, "HISS": 0.02}}, "that_level_with_the_lower_forms_one_hop_away_eV": {"r²SCAN": 0.21, "HSE06": 0.02, "DD-PBE0": -0.45, "HISS": -0.31, "HSE06, relaxed": -0.01}, "stable_charge_at_the_conduction_edge,_before_any_hop": {"r²SCAN": "+1", "HSE06": "+1", "DD-PBE0": "−1", "HISS": "+1"}, "those_methods_agree_on_it": false, "notes": ["In the first form at −1, the film doesn't go back once the defect is undone, but in r²SCAN stays 0.14 eV over where it began.", "In HISS, the other charge is the stable one after that hop.", "In the second form at −1, relaxing in HSE06 led to another structure, with a move of 0.8 Å, so that has no value.", "In the second form at −1, the film doesn't go back once the defect is undone, but in r²SCAN stays 0.10 eV over where it began."], "note_on_the_runs": "A run of rough relaxations has up to four, with the time of all and the steps of the longest.", "run_times": ["rough r²SCAN relaxations of a search, in our DFT code, 57 runs (174 to 175 atoms): 75 to 3,470 s each on 4 vCPUs (AMD EPYC, Intel Xeon).", "relaxations with a learned potential, and not DFT, 2 runs (175 atoms): 5 s each on one shared H100.", "r²SCAN relaxation and single point, in our DFT code, 7 runs (174 to 175 atoms): 162 to 720 s each on 8 vCPUs (AMD EPYC, Intel Xeon).", "single points in HSE06, DD-PBE0, HISS, with the search for lower states, in our DFT code, 4 runs (175 atoms): 43 to 63 s each on one H100.", "HSE06 relaxation and single point, in our DFT code, 4 runs (175 atoms): 23 to 38 s each on one H100.", "r²SCAN force constants by finite differences, in our DFT code, 3 runs (175 atoms): 532 to 573 s each on 8 vCPUs (AMD EPYC, Intel Xeon).", "the molecule H₂ in each method, in our DFT code (2 atoms): 68 s on one H200.", "r²SCAN saddle search and single point, in our DFT code (175 atoms): 845 s on 8 vCPUs (Intel Xeon).", "single points in HSE06, DD-PBE0, HISS, with the search for lower states, in our DFT code (174 atoms): 970 s on 16 vCPUs (AMD EPYC).", "HSE06 relaxation and single point, in our DFT code (174 atoms): 1,206 s on 16 vCPUs (Intel Xeon).", "single points in r²SCAN, HSE06, DD-PBE0, HISS, with the search for lower states, in our DFT code (174 atoms): 3,591 s on 32 vCPUs (AMD EPYC).", "single points in HSE06, with the search for lower states, in our DFT code (174 atoms): 40 s on one H100."]}